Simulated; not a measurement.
{"formula": "CuNbO3", "space_group": "R-3", "property": "spin–orbit splittings at the band edges", "method": {"name": "r²SCAN with spin–orbit coupling", "program": "dft", "known_error": "In our tests on 11 semiconductors with no atom heavier than tellurium, r²SCAN's split-off energies were typically 5% under the measured ones (in Carrier and Wei, arXiv:cond-mat/0403409), while its gaps are usually too narrow, and its spin splittings have had only one test against measurement (Sakano et al., arXiv:1205.3005)."}, "notes": ["The bands, and so the gap, were made self-consistent with spin–orbit coupling, with no atom moved.", "The crystal has an inversion, which with time reversal keeps every level twofold, so no band's spins are split.", "Coordinates of k are in the reciprocal axes of the conventional cell.", "The remaining notes are on the crystal's structure and ground state.", "r²SCAN binds monovalent Cu in oxides too weakly against divalent Cu and the metal, by about 0.1 eV for each Cu atom in our test against measurement. So it makes Cu₂O unstable against CuO and Cu, though the real one is stable.", "r²SCAN puts Cu's and Ag's filled d levels too high, so such a compound's gap is typically 0.8 to 1.5 eV too narrow, and can close."], "caution": "The crystal's structure or ground state is in some doubt; see the notes after the results.", "structure": {"cell": {"a": 5.259, "c": 14.244}, "sites": [["Cu", "6c", 0, 0, 0.128], ["Nb", "6c", 0, 0, 0.3523], ["O", "18f", 0.0138, 0.3719, 0.923]], "relaxed_in": "r²SCAN", "starting_structure": "a calculated one from the Open Quantum Materials Database"}, "values": {"r²SCAN_gap_without_the_coupling_eV": 1.31, "r²SCAN_gap_with_the_coupling_eV": 1.29, "valence_top_at": "near k = (0.12, 0.39, 0.5)", "conduction_bottom_at": "near k = (0.04, 0.46, 0.33)", "valence_spin_splitting_meV": 0, "valence_spin_splitting_coefficient_α_eV_Å": 0, "conduction_spin_splitting_meV": 0, "conduction_spin_splitting_coefficient_α_eV_Å": 0}, "measured": ["Measured on CuNbO3 (C2/m): band gap 1.89 eV (powder, diffuse reflectance).", "Measured on NbCuO3 (C2/m): band gap 2.0 eV.", "Measured on CuNbO3 (C2/m): band gap 2.0 eV (approximate value)."], "ground_state": {"method": "r²SCAN", "program": "dft", "energy_above_hull_meV_per_atom": 106, "magnetic_order": "none"}, "notes_on_the_results": {"notes": ["Without the coupling, neither edge is a threefold level that lies clear of the other bands, so no split-off energy is given.", "The remaining notes are on the crystal's structure and ground state.", "Another structure of this formula, a measured one (COD 1530352) in space group C2/m, lies 74 meV per atom below the crystal."]}, "run_times": {"this_property": ["r²SCAN+SOC single point with band energies (10 atoms, 98 k-points, with a search for the band edges over many further k-points): 8 s on 16 vCPUs (AMD EPYC)."]}}